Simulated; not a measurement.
{"material": "amorphous La₀.₈Mg₀.₂O₁.₄ on GaN", "family": "amorphous insulators on GaN and silicon carbide", "design": {"channel": "GaN", "host": "La", "guest": "Mg", "share": 0.2, "nitrogen": 0}, "what": "one periodic stack of amorphous La₀.₈Mg₀.₂O₁.₄ and GaN(0001), with two interfaces", "formula": "Ga120La32Mg8H18N120O65", "method": "Quenched from the melt with the learned potential PET-MAD, and partly relaxed in r²SCAN with the channel's inner planes held. The barriers use this stack's line-up, HSE06 edges for the channel, and dielectric-dependent PBE0 edges for the vibrating glass. The channel is two mirrored halves, whose backs are capped with hydrogen and face each other across a gap.", "check_against_measurements": {"summary": "Barriers for holes were compared with 18 photoemission values from three groups, mostly of simple oxides on GaN. A change of insulator within one group's values was 0.63 eV off, against 1.03 eV for predicting no change, but among the metal oxides alone it was hardly better than predicting no change. Barriers for electrons failed the same check (1.6 eV off, no better than no change), and oxynitrides, the interface's own dipole and the other properties are unchecked.", "properties": {"barrier for holes": {"bar": "missed, with an error in a change of 0.63 eV, where 0.5 was allowed and predicting no change gives 1.03", "least_change_taken_as_resolved": "0.65 eV"}}, "failed": {"barrier for electrons": "an error in a change of 1.63 eV, against a bar of 0.50 and 1.60 for predicting no change"}}, "known_limit": "Against 12 measured cases on GaN and SiC, ten of this method's conduction edges were within about 0.8 eV, as often high as low. MgO's was about 3 eV too low, and that of an oxide of Al and Ti 1.5 eV too high. So a change in the barrier for electrons between insulators was no better than predicting none.", "caveats": ["By our own rule, a cell is partly crystallised if its cations' strongest Bragg peak is over half a perfect crystal's. Glassy ones have 0.15 to 0.4 of it, and some lie between.", "The hybrid's gaps of these glasses can miss those of real films by about 2 eV either way. Silica's is 9.9 eV against a measured 8.9 (Afanas'ev and Stesmans, 2000), and MgO's barriers on GaN are 2.3 eV for holes and 0.1 for electrons, against a measured 1.2 and 2.8 (Supardan and colleagues, 2019)."], "against_photoemission": "This very pair wasn't compared. In the check's La₂O₃ on GaN, the barrier for holes is 0.97 eV below one group's measured value. This design may miss by another amount.", "quench_ps": 13.8, "partly_crystallised": false, "strongest_bragg_peak_of_the_cations": 0.427, "barriers_ev": {"electrons": 2.174, "holes": -0.136}, "r2scan_gap_at_one_k_point_ev": 1.534, "largest_force_left_ev_angstrom": 0.102, "structure_from_learned_potential": {"lattice_angstrom": [[9.567, 5.524, 0.0], [-9.567, 5.524, 0.0], [0.0, 0.0, 46.663]], "sites_fractional": [["Ga", 0.9993, 0.4974, 0.6014], ["Ga", 0.1658, 0.8319, 0.5928], ["Ga", 0.0074, 0.0025, 0.6017], ["Ga", 0.1709, 0.3329, 0.6034], ["Ga", 0.3362, 0.6629, 0.5926], ["Ga", 0.3327, 0.1625, 0.6048], ["Ga", 0.505, 0.4945, 0.6022], ["Ga", 0.6654, 0.825, 0.6041], ["Ga", 0.492, 0.9879, 0.6023], ["Ga", 0.6652, 0.3321, 0.5928], ["Ga", 0.8313, 0.6653, 0.6033], ["Ga", 0.8325, 0.1637, 0.6038], ["N", 0.1681, 0.6643, 0.5866], ["N", 0.3332, 0.9985, 0.5871], ["N", 0.1729, 0.1695, 0.5879], ["N", 0.3378, 0.4969, 0.5875], ["N", 0.5036, 0.8307, 0.587], ["N", 0.4952, 0.3248, 0.5865], ["N", 0.6666, 0.6634, 0.5875], ["N", 0.8327, 0.9962, 0.5898], ["N", 0.6623, 0.1603, 0.5889], ["N", 0.834, 0.5001, 0.5872], ["N", 0.9979, 0.8296, 0.5871], ["N", 0.0004, 0.3302, 0.5887], ["Ga", 0.1655, 0.665, 0.5435], ["Ga", 0.3355, 0.003, 0.5449], ["Ga", 0.1678, 0.1672, 0.5463], ["Ga", 0.3337, 0.4965, 0.5449], ["Ga", 0.5034, 0.8351, 0.5447], ["Ga", 0.4971, 0.3321, 0.5447], ["Ga", 0.6664, 0.6666, 0.5461], ["Ga", 0.8331, 0.9993, 0.5469], ["Ga", 0.6671, 0.1643, 0.5453], ["Ga", 0.835, 0.5025, 0.5448], ["Ga", 0.9972, 0.8332, 0.5448], ["Ga", 0.0002, 0.3319, 0.5465], ["N", 0.0, 0.5, 0.5319], ["N", 0.1667, 0.8333, 0.5319], ["N", 0.0, 0.0, 0.5319], ["N", 0.1667, 0.3333, 0.5319], ["N", 0.3333, 0.6667, 0.5319], ["N", 0.3333, 0.1667, 0.5319], ["N", 0.5, 0.5, 0.5319], ["N", 0.6667, 0.8333, 0.5319], ["N", 0.5, 0.0, 0.5319], ["N", 0.6667, 0.3333, 0.5319], ["N", 0.8333, 0.6667, 0.5319], ["N", 0.8333, 0.1667, 0.5319], ["Ga", 0.0, 0.5, 0.49], ["Ga", 0.1667, 0.8333, 0.49], ["Ga", 0.0, 0.0, 0.49], ["Ga", 0.1667, 0.3333, 0.49], ["Ga", 0.3333, 0.6667, 0.49], ["Ga", 0.3333, 0.1667, 0.49], ["Ga", 0.5, 0.5, 0.49], ["Ga", 0.6667, 0.8333, 0.49], ["Ga", 0.5, 0.0, 0.49], ["Ga", 0.6667, 0.3333, 0.49], ["Ga", 0.8333, 0.6667, 0.49], ["Ga", 0.8333, 0.1667, 0.49], ["N", 0.1667, 0.6667, 0.4762], ["N", 0.3333, 1.0, 0.4762], ["N", 0.1667, 0.1667, 0.4762], ["N", 0.3333, 0.5, 0.4762], ["N", 0.5, 0.8333, 0.4762], ["N", 0.5, 0.3333, 0.4762], ["N", 0.6667, 0.6667, 0.4762], ["N", 0.8333, 1.0, 0.4762], ["N", 0.6667, 0.1667, 0.4762], ["N", 0.8333, 0.5, 0.4762], ["N", 0.0, 0.8333, 0.4762], ["N", 1.0, 0.3333, 0.4762], ["Ga", 0.1667, 0.6667, 0.4343], ["Ga", 0.3333, 1.0, 0.4343], ["Ga", 0.1667, 0.1667, 0.4343], ["Ga", 0.3333, 0.5, 0.4343], ["Ga", 0.5, 0.8333, 0.4343], ["Ga", 0.5, 0.3333, 0.4343], ["Ga", 0.6667, 0.6667, 0.4343], ["Ga", 0.8333, 1.0, 0.4343], ["Ga", 0.6667, 0.1667, 0.4343], ["Ga", 0.8333, 0.5, 0.4343], ["Ga", 0.0, 0.8333, 0.4343], ["Ga", 1.0, 0.3333, 0.4343], ["N", 0.0, 0.5, 0.4206], ["N", 0.1667, 0.8333, 0.4206], ["N", 0.0, 0.0, 0.4206], ["N", 0.1667, 0.3333, 0.4206], ["N", 0.3333, 0.6667, 0.4206], ["N", 0.3333, 0.1667, 0.4206], ["N", 0.5, 0.5, 0.4206], ["N", 0.6667, 0.8333, 0.4206], ["N", 0.5, 0.0, 0.4206], ["N", 0.6667, 0.3333, 0.4206], ["N", 0.8333, 0.6667, 0.4206], ["N", 0.8333, 0.1667, 0.4206], ["Ga", 0.0, 0.5, 0.3786], ["Ga", 0.1667, 0.8333, 0.3786], ["Ga", 0.0, 0.0, 0.3786], ["Ga", 0.1667, 0.3333, 0.3786], ["Ga", 0.3333, 0.6667, 0.3786], ["Ga", 0.3333, 0.1667, 0.3786], ["Ga", 0.5, 0.5, 0.3786], ["Ga", 0.6667, 0.8333, 0.3786], ["Ga", 0.5, 0.0, 0.3786], ["Ga", 0.6667, 0.3333, 0.3786], ["Ga", 0.8333, 0.6667, 0.3786], ["Ga", 0.8333, 0.1667, 0.3786], ["N", 0.1667, 0.6667, 0.3649], ["N", 0.3333, 1.0, 0.3649], ["N", 0.1667, 0.1667, 0.3649], ["N", 0.3333, 0.5, 0.3649], ["N", 0.5, 0.8333, 0.3649], ["N", 0.5, 0.3333, 0.3649], ["N", 0.6667, 0.6667, 0.3649], ["N", 0.8333, 1.0, 0.3649], ["N", 0.6667, 0.1667, 0.3649], ["N", 0.8333, 0.5, 0.3649], ["N", 0.0, 0.8333, 0.3649], ["N", 1.0, 0.3333, 0.3649], ["H", 0.3333, 1.0, 0.3431], ["H", 0.1667, 0.1667, 0.3431], ["H", 0.3333, 0.5, 0.3431], ["H", 0.5, 0.8333, 0.3431], ["H", 0.6667, 0.6667, 0.3431], ["H", 0.6667, 0.1667, 0.3431], ["H", 0.8333, 0.5, 0.3431], ["H", 0.0, 0.8333, 0.3431], ["H", 1.0, 0.3333, 0.3431], ["Ga", 0.0002, 0.5045, 0.9977], ["Ga", 0.1688, 0.832, 0.0126], ["Ga", 0.0176, 0.0048, 0.0001], ["Ga", 0.1763, 0.3407, 0.9958], ["Ga", 0.3363, 0.6696, 0.9991], ["Ga", 0.3366, 0.1717, 0.0086], ["Ga", 0.5135, 0.5058, 0.9974], ["Ga", 0.6636, 0.8317, 0.0008], ["Ga", 0.4983, 0.9989, 0.9982], ["Ga", 0.6712, 0.3285, 0.9981], ["Ga", 0.8364, 0.6701, 0.0024], ["Ga", 0.8403, 0.1618, 0.9944], ["N", 0.1677, 0.6638, 0.0151], ["N", 0.3361, 0.0034, 0.0153], ["N", 0.172, 0.1758, 0.0143], ["N", 0.3427, 0.5042, 0.0118], ["N", 0.4991, 0.8363, 0.014], ["N", 0.507, 0.3345, 0.0134], ["N", 0.6706, 0.6704, 0.015], ["N", 0.8421, 0.9981, 0.0118], ["N", 0.6711, 0.1609, 0.0116], ["N", 0.8326, 0.4983, 0.0134], ["N", 0.0048, 0.8372, 0.0168], ["N", 0.0039, 0.3356, 0.0102], ["Ga", 0.1665, 0.6616, 0.0572], ["Ga", 0.3371, 0.002, 0.0582], ["Ga", 0.1649, 0.1683, 0.0566], ["Ga", 0.3348, 0.5, 0.0543], ["Ga", 0.4998, 0.8336, 0.0556], ["Ga", 0.5044, 0.3372, 0.0561], ["Ga", 0.6663, 0.6672, 0.056], ["Ga", 0.8339, 0.0004, 0.0545], ["Ga", 0.6686, 0.166, 0.0542], ["Ga", 0.8335, 0.4991, 0.0553], ["Ga", 0.9971, 0.8338, 0.058], ["Ga", 1.0, 0.3327, 0.0535], ["N", 0.0, 0.5, 0.0694], ["N", 0.1667, 0.8333, 0.0694], ["N", 0.0, 0.0, 0.0694], ["N", 0.1667, 0.3333, 0.0694], ["N", 0.3333, 0.6667, 0.0694], ["N", 0.3333, 0.1667, 0.0694], ["N", 0.5, 0.5, 0.0694], ["N", 0.6667, 0.8333, 0.0694], ["N", 0.5, 0.0, 0.0694], ["N", 0.6667, 0.3333, 0.0694], ["N", 0.8333, 0.6667, 0.0694], ["N", 0.8333, 0.1667, 0.0694], ["Ga", 0.0, 0.5, 0.1113], ["Ga", 0.1667, 0.8333, 0.1113], ["Ga", 0.0, 0.0, 0.1113], ["Ga", 0.1667, 0.3333, 0.1113], ["Ga", 0.3333, 0.6667, 0.1113], ["Ga", 0.3333, 0.1667, 0.1113], ["Ga", 0.5, 0.5, 0.1113], ["Ga", 0.6667, 0.8333, 0.1113], ["Ga", 0.5, 0.0, 0.1113], ["Ga", 0.6667, 0.3333, 0.1113], ["Ga", 0.8333, 0.6667, 0.1113], ["Ga", 0.8333, 0.1667, 0.1113], ["N", 0.1667, 0.6667, 0.125], ["N", 0.3333, 1.0, 0.125], ["N", 0.1667, 0.1667, 0.125], ["N", 0.3333, 0.5, 0.125], ["N", 0.5, 0.8333, 0.125], ["N", 0.5, 0.3333, 0.125], ["N", 0.6667, 0.6667, 0.125], ["N", 0.8333, 1.0, 0.125], ["N", 0.6667, 0.1667, 0.125], ["N", 0.8333, 0.5, 0.125], ["N", 0.0, 0.8333, 0.125], ["N", 1.0, 0.3333, 0.125], ["Ga", 0.1667, 0.6667, 0.167], ["Ga", 0.3333, 1.0, 0.167], ["Ga", 0.1667, 0.1667, 0.167], ["Ga", 0.3333, 0.5, 0.167], ["Ga", 0.5, 0.8333, 0.167], ["Ga", 0.5, 0.3333, 0.167], ["Ga", 0.6667, 0.6667, 0.167], ["Ga", 0.8333, 1.0, 0.167], ["Ga", 0.6667, 0.1667, 0.167], ["Ga", 0.8333, 0.5, 0.167], ["Ga", 0.0, 0.8333, 0.167], ["Ga", 1.0, 0.3333, 0.167], ["N", 0.0, 0.5, 0.1807], ["N", 0.1667, 0.8333, 0.1807], ["N", 0.0, 0.0, 0.1807], ["N", 0.1667, 0.3333, 0.1807], ["N", 0.3333, 0.6667, 0.1807], ["N", 0.3333, 0.1667, 0.1807], ["N", 0.5, 0.5, 0.1807], ["N", 0.6667, 0.8333, 0.1807], ["N", 0.5, 0.0, 0.1807], ["N", 0.6667, 0.3333, 0.1807], ["N", 0.8333, 0.6667, 0.1807], ["N", 0.8333, 0.1667, 0.1807], ["Ga", 0.0, 0.5, 0.2226], ["Ga", 0.1667, 0.8333, 0.2226], ["Ga", 0.0, 0.0, 0.2226], ["Ga", 0.1667, 0.3333, 0.2226], ["Ga", 0.3333, 0.6667, 0.2226], ["Ga", 0.3333, 0.1667, 0.2226], ["Ga", 0.5, 0.5, 0.2226], ["Ga", 0.6667, 0.8333, 0.2226], ["Ga", 0.5, 0.0, 0.2226], ["Ga", 0.6667, 0.3333, 0.2226], ["Ga", 0.8333, 0.6667, 0.2226], ["Ga", 0.8333, 0.1667, 0.2226], ["N", 0.1667, 0.6667, 0.2363], ["N", 0.3333, 1.0, 0.2363], ["N", 0.1667, 0.1667, 0.2363], ["N", 0.3333, 0.5, 0.2363], ["N", 0.5, 0.8333, 0.2363], ["N", 0.5, 0.3333, 0.2363], ["N", 0.6667, 0.6667, 0.2363], ["N", 0.8333, 1.0, 0.2363], ["N", 0.6667, 0.1667, 0.2363], ["N", 0.8333, 0.5, 0.2363], ["N", 0.0, 0.8333, 0.2363], ["N", 1.0, 0.3333, 0.2363], ["H", 0.3333, 1.0, 0.2582], ["H", 0.1667, 0.1667, 0.2582], ["H", 0.3333, 0.5, 0.2582], ["H", 0.5, 0.8333, 0.2582], ["H", 0.6667, 0.6667, 0.2582], ["H", 0.6667, 0.1667, 0.2582], ["H", 0.8333, 0.5, 0.2582], ["H", 0.0, 0.8333, 0.2582], ["H", 1.0, 0.3333, 0.2582], ["O", 0.8657, 0.4052, 0.6994], ["La", 0.6362, 0.9938, 0.7458], ["La", 0.4859, 0.8307, 0.9291], ["O", 0.6358, 0.3171, 0.8469], ["La", 0.8653, 0.0734, 0.8029], ["O", 0.1968, 0.3639, 0.6418], ["O", 0.1218, 0.525, 0.8415], ["O", 0.5448, 0.5485, 0.7784], ["O", 0.3508, 0.9487, 0.8436], ["La", 0.7958, 0.5251, 0.9338], ["O", 0.02, 0.8709, 0.6888], ["O", 0.2009, 0.3452, 0.9569], ["O", 0.029, 0.93, 0.7582], ["O", 0.3775, 0.4976, 0.8394], ["La", 0.1214, 0.3127, 0.85], ["La", 0.1407, 0.8191, 0.943], ["O", 0.8979, 0.5081, 0.8002], ["La", 0.9188, 0.4172, 0.7536], ["O", 0.8842, 0.1812, 0.7578], ["O", 0.3698, 0.715, 0.8069], ["O", 0.8177, 0.1716, 0.643], ["La", 0.0608, 0.126, 0.7351], ["O", 0.6694, 0.5908, 0.8989], ["La", 0.9546, 0.7556, 0.7931], ["Mg", 0.9249, 0.8001, 0.7249], ["O", 0.6347, 0.8193, 0.9615], ["O", 0.0783, 0.0067, 0.9621], ["O", 0.4614, 0.7673, 0.7302], ["O", 0.6126, 0.0192, 0.8032], ["La", 0.3538, 0.6853, 0.8613], ["O", 0.3483, 0.148, 0.6435], ["La", 0.6046, 0.0795, 0.8502], ["O", 0.2546, 0.1242, 0.7036], ["O", 0.0992, 0.3132, 0.8989], ["O", 0.9754, 0.6577, 0.7406], ["Mg", 0.7116, 0.4328, 0.7128], ["La", 0.3579, 0.3436, 0.6758], ["O", 0.9683, 0.7699, 0.9121], ["O", 0.3951, 0.2396, 0.7926], ["O", 0.1537, 0.5322, 0.7669], ["O", 0.6726, 0.3077, 0.9591], ["La", 0.4956, 0.1636, 0.9275], ["La", 0.1812, 0.1747, 0.9185], ["O", 0.3113, 0.6857, 0.961], ["La", 0.8516, 0.8844, 0.9421], ["O", 0.6695, 0.354, 0.7519], ["La", 0.8574, 0.9558, 0.6704], ["La", 0.5057, 0.4206, 0.8652], ["O", 0.01, 0.1718, 0.6915], ["O", 0.714, 0.8598, 0.7743], ["O", 0.0114, 0.5257, 0.6393], ["Mg", 0.1583, 0.622, 0.8044], ["La", 0.0082, 0.3504, 0.669], ["O", 0.0404, 0.0101, 0.6395], ["La", 0.1587, 0.5063, 0.9289], ["La", 0.5928, 0.1642, 0.6649], ["O", 0.4248, 0.3248, 0.912], ["La", 0.9016, 0.4911, 0.8536], ["O", 0.644, 0.7962, 0.6432], ["La", 0.412, 0.1861, 0.7404], ["La", 0.2184, 0.0717, 0.8205], ["O", 0.0101, 0.5476, 0.9593], ["La", 0.4396, 0.7783, 0.6778], ["Mg", 0.1771, 0.0196, 0.6683], ["O", 0.291, 0.3316, 0.7398], ["O", 0.2502, 0.1977, 0.8602], ["Mg", 0.6519, 0.6231, 0.6621], ["O", 0.2596, 0.0058, 0.9111], ["O", 0.525, 0.4612, 0.6392], ["O", 0.4665, 0.9529, 0.6404], ["O", 0.2446, 0.7439, 0.9024], ["O", 0.5903, 0.8418, 0.8572], ["La", 0.2341, 0.7569, 0.7417], ["O", 0.7935, 0.8831, 0.7172], ["O", 0.1171, 0.221, 0.803], ["Mg", 0.2027, 0.8645, 0.8765], ["O", 0.5786, 0.5152, 0.9616], ["O", 0.5883, 0.0161, 0.6963], ["O", 0.0243, 0.7454, 0.853], ["O", 0.8543, 0.1288, 0.9561], ["Mg", 0.3936, 0.9058, 0.8004], ["La", 0.855, 0.7969, 0.8691], ["O", 0.8936, 0.4201, 0.9016], ["O", 0.4148, 0.9816, 0.7577], ["O", 0.5388, 0.2964, 0.6958], ["O", 0.713, 0.6131, 0.8324], ["O", 0.7519, 0.6179, 0.7011], ["O", 0.8857, 0.7141, 0.9652], ["O", 0.8316, 0.6755, 0.6417], ["O", 0.1787, 0.8047, 0.7927], ["O", 0.866, 0.2054, 0.8482], ["O", 0.4376, 0.9834, 0.9605], ["La", 0.2986, 0.4294, 0.782], ["O", 0.2122, 0.7083, 0.6921], ["La", 0.9762, 0.6501, 0.6771], ["La", 0.6327, 0.4087, 0.7987], ["La", 0.8511, 0.1869, 0.9084], ["O", 0.3991, 0.6038, 0.9077], ["O", 0.4854, 0.5907, 0.6874], ["Mg", 0.4982, 0.5193, 0.9262], ["La", 0.5911, 0.7342, 0.8124], ["La", 0.5995, 0.6643, 0.7324], ["O", 0.9177, 0.0093, 0.9008], ["O", 0.6029, 0.063, 0.903], ["O", 0.9482, 0.9335, 0.8243]]}, "structure_after_r2scan": {"lattice_angstrom": [[9.567, 5.524, 0.0], [-9.567, 5.524, 0.0], [0.0, 0.0, 46.663]], "sites_fractional": [["Ga", 0.9964, 0.4993, 0.6016], ["Ga", 0.1646, 0.8333, 0.5944], ["Ga", 0.0036, 0.004, 0.6017], ["Ga", 0.1663, 0.3346, 0.6039], ["Ga", 0.3346, 0.6643, 0.5942], ["Ga", 0.3289, 0.1642, 0.6052], ["Ga", 0.5009, 0.4957, 0.6029], ["Ga", 0.6618, 0.826, 0.6043], ["Ga", 0.4902, 0.9906, 0.6026], ["Ga", 0.6634, 0.3333, 0.5933], ["Ga", 0.8271, 0.666, 0.6037], ["Ga", 0.8286, 0.1649, 0.6039], ["N", 0.1668, 0.6659, 0.5867], ["N", 0.3305, 0.0003, 0.5871], ["N", 0.17, 0.1716, 0.5879], ["N", 0.3343, 0.4979, 0.5874], ["N", 0.5006, 0.8324, 0.587], ["N", 0.4934, 0.3265, 0.5869], ["N", 0.6629, 0.664, 0.5874], ["N", 0.8295, 0.9976, 0.5894], ["N", 0.6598, 0.1616, 0.5883], ["N", 0.8311, 0.5014, 0.587], ["N", 0.9963, 0.8306, 0.5874], ["N", 0.9967, 0.3319, 0.5885], ["Ga", 0.1657, 0.6656, 0.5442], ["Ga", 0.3348, 0.0028, 0.5455], ["Ga", 0.1677, 0.1679, 0.5466], ["Ga", 0.3334, 0.4971, 0.5455], ["Ga", 0.5027, 0.8348, 0.5453], ["Ga", 0.4967, 0.3323, 0.5453], ["Ga", 0.6659, 0.6666, 0.5465], ["Ga", 0.8325, 0.9994, 0.5472], ["Ga", 0.6666, 0.1644, 0.5456], ["Ga", 0.8345, 0.5025, 0.5452], ["Ga", 0.9973, 0.8332, 0.5454], ["Ga", 0.9998, 0.3321, 0.5468], ["N", 0.0, 0.5, 0.5319], ["N", 0.1667, 0.8333, 0.5319], ["N", 0.0, 0.0, 0.5319], ["N", 0.1667, 0.3333, 0.5319], ["N", 0.3333, 0.6667, 0.5319], ["N", 0.3333, 0.1667, 0.5319], ["N", 0.5, 0.5, 0.5319], ["N", 0.6667, 0.8333, 0.5319], ["N", 0.5, 0.0, 0.5319], ["N", 0.6667, 0.3333, 0.5319], ["N", 0.8333, 0.6667, 0.5319], ["N", 0.8333, 0.1667, 0.5319], ["Ga", 0.0, 0.5, 0.49], ["Ga", 0.1667, 0.8333, 0.49], ["Ga", 0.0, 0.0, 0.49], ["Ga", 0.1667, 0.3333, 0.49], ["Ga", 0.3333, 0.6667, 0.49], ["Ga", 0.3333, 0.1667, 0.49], ["Ga", 0.5, 0.5, 0.49], ["Ga", 0.6667, 0.8333, 0.49], ["Ga", 0.5, 0.0, 0.49], ["Ga", 0.6667, 0.3333, 0.49], ["Ga", 0.8333, 0.6667, 0.49], ["Ga", 0.8333, 0.1667, 0.49], ["N", 0.1667, 0.6667, 0.4762], ["N", 0.3333, 1.0, 0.4762], ["N", 0.1667, 0.1667, 0.4762], ["N", 0.3333, 0.5, 0.4762], ["N", 0.5, 0.8333, 0.4762], ["N", 0.5, 0.3333, 0.4762], ["N", 0.6667, 0.6667, 0.4762], ["N", 0.8333, 1.0, 0.4762], ["N", 0.6667, 0.1667, 0.4762], ["N", 0.8333, 0.5, 0.4762], ["N", 0.0, 0.8333, 0.4762], ["N", 1.0, 0.3333, 0.4762], ["Ga", 0.1667, 0.6667, 0.4343], ["Ga", 0.3333, 1.0, 0.4343], ["Ga", 0.1667, 0.1667, 0.4343], ["Ga", 0.3333, 0.5, 0.4343], ["Ga", 0.5, 0.8333, 0.4343], ["Ga", 0.5, 0.3333, 0.4343], ["Ga", 0.6667, 0.6667, 0.4343], ["Ga", 0.8333, 1.0, 0.4343], ["Ga", 0.6667, 0.1667, 0.4343], ["Ga", 0.8333, 0.5, 0.4343], ["Ga", 0.0, 0.8333, 0.4343], ["Ga", 1.0, 0.3333, 0.4343], ["N", 0.0, 0.5, 0.4206], ["N", 0.1667, 0.8333, 0.4206], ["N", 0.0, 0.0, 0.4206], ["N", 0.1667, 0.3333, 0.4206], ["N", 0.3333, 0.6667, 0.4206], ["N", 0.3333, 0.1667, 0.4206], ["N", 0.5, 0.5, 0.4206], ["N", 0.6667, 0.8333, 0.4206], ["N", 0.5, 0.0, 0.4206], ["N", 0.6667, 0.3333, 0.4206], ["N", 0.8333, 0.6667, 0.4206], ["N", 0.8333, 0.1667, 0.4206], ["Ga", 0.0, 0.5, 0.3786], ["Ga", 0.1667, 0.8333, 0.3786], ["Ga", 0.0, 0.0, 0.3786], ["Ga", 0.1667, 0.3333, 0.3786], ["Ga", 0.3333, 0.6667, 0.3786], ["Ga", 0.3333, 0.1667, 0.3786], ["Ga", 0.5, 0.5, 0.3786], ["Ga", 0.6667, 0.8333, 0.3786], ["Ga", 0.5, 0.0, 0.3786], ["Ga", 0.6667, 0.3333, 0.3786], ["Ga", 0.8333, 0.6667, 0.3786], ["Ga", 0.8333, 0.1667, 0.3786], ["N", 0.1667, 0.6667, 0.3649], ["N", 0.3333, 1.0, 0.3649], ["N", 0.1667, 0.1667, 0.3649], ["N", 0.3333, 0.5, 0.3649], ["N", 0.5, 0.8333, 0.3649], ["N", 0.5, 0.3333, 0.3649], ["N", 0.6667, 0.6667, 0.3649], ["N", 0.8333, 1.0, 0.3649], ["N", 0.6667, 0.1667, 0.3649], ["N", 0.8333, 0.5, 0.3649], ["N", 0.0, 0.8333, 0.3649], ["N", 1.0, 0.3333, 0.3649], ["H", 0.3333, 1.0, 0.3431], ["H", 0.1667, 0.1667, 0.3431], ["H", 0.3333, 0.5, 0.3431], ["H", 0.5, 0.8333, 0.3431], ["H", 0.6667, 0.6667, 0.3431], ["H", 0.6667, 0.1667, 0.3431], ["H", 0.8333, 0.5, 0.3431], ["H", 0.0, 0.8333, 0.3431], ["H", 1.0, 0.3333, 0.3431], ["Ga", 0.9967, 0.5054, 0.9976], ["Ga", 0.168, 0.8327, 0.0118], ["Ga", 0.0148, 0.0059, 0.9999], ["Ga", 0.1729, 0.3413, 0.9955], ["Ga", 0.3339, 0.6701, 0.9991], ["Ga", 0.3332, 0.1712, 0.0078], ["Ga", 0.5089, 0.5054, 0.9975], ["Ga", 0.6591, 0.8313, 0.0001], ["Ga", 0.4962, 0.9999, 0.998], ["Ga", 0.6684, 0.3295, 0.9979], ["Ga", 0.8335, 0.6714, 0.0022], ["Ga", 0.8373, 0.163, 0.9944], ["N", 0.1654, 0.6642, 0.0152], ["N", 0.3345, 0.0042, 0.0157], ["N", 0.1696, 0.1766, 0.0145], ["N", 0.3393, 0.5044, 0.0121], ["N", 0.4966, 0.8371, 0.0141], ["N", 0.5039, 0.3342, 0.0136], ["N", 0.6672, 0.6708, 0.0149], ["N", 0.8388, 0.9979, 0.0117], ["N", 0.669, 0.162, 0.0118], ["N", 0.83, 0.4997, 0.0135], ["N", 0.004, 0.8382, 0.0165], ["N", 0.0012, 0.3366, 0.0105], ["Ga", 0.1662, 0.6619, 0.0568], ["Ga", 0.3368, 0.0021, 0.0578], ["Ga", 0.1648, 0.1686, 0.0563], ["Ga", 0.3342, 0.4999, 0.054], ["Ga", 0.4995, 0.8337, 0.0553], ["Ga", 0.5037, 0.3367, 0.0557], ["Ga", 0.6658, 0.6673, 0.0557], ["Ga", 0.8332, 0.0001, 0.0541], ["Ga", 0.6682, 0.166, 0.0539], ["Ga", 0.8331, 0.4992, 0.055], ["Ga", 0.9973, 0.8339, 0.0575], ["Ga", 0.9996, 0.3329, 0.0532], ["N", 0.0, 0.5, 0.0694], ["N", 0.1667, 0.8333, 0.0694], ["N", 0.0, 0.0, 0.0694], ["N", 0.1667, 0.3333, 0.0694], ["N", 0.3333, 0.6667, 0.0694], ["N", 0.3333, 0.1667, 0.0694], ["N", 0.5, 0.5, 0.0694], ["N", 0.6667, 0.8333, 0.0694], ["N", 0.5, 0.0, 0.0694], ["N", 0.6667, 0.3333, 0.0694], ["N", 0.8333, 0.6667, 0.0694], ["N", 0.8333, 0.1667, 0.0694], ["Ga", 0.0, 0.5, 0.1113], ["Ga", 0.1667, 0.8333, 0.1113], ["Ga", 0.0, 0.0, 0.1113], ["Ga", 0.1667, 0.3333, 0.1113], ["Ga", 0.3333, 0.6667, 0.1113], ["Ga", 0.3333, 0.1667, 0.1113], ["Ga", 0.5, 0.5, 0.1113], ["Ga", 0.6667, 0.8333, 0.1113], ["Ga", 0.5, 0.0, 0.1113], ["Ga", 0.6667, 0.3333, 0.1113], ["Ga", 0.8333, 0.6667, 0.1113], ["Ga", 0.8333, 0.1667, 0.1113], ["N", 0.1667, 0.6667, 0.125], ["N", 0.3333, 1.0, 0.125], ["N", 0.1667, 0.1667, 0.125], ["N", 0.3333, 0.5, 0.125], ["N", 0.5, 0.8333, 0.125], ["N", 0.5, 0.3333, 0.125], ["N", 0.6667, 0.6667, 0.125], ["N", 0.8333, 1.0, 0.125], ["N", 0.6667, 0.1667, 0.125], ["N", 0.8333, 0.5, 0.125], ["N", 0.0, 0.8333, 0.125], ["N", 1.0, 0.3333, 0.125], ["Ga", 0.1667, 0.6667, 0.167], ["Ga", 0.3333, 1.0, 0.167], ["Ga", 0.1667, 0.1667, 0.167], ["Ga", 0.3333, 0.5, 0.167], ["Ga", 0.5, 0.8333, 0.167], ["Ga", 0.5, 0.3333, 0.167], ["Ga", 0.6667, 0.6667, 0.167], ["Ga", 0.8333, 1.0, 0.167], ["Ga", 0.6667, 0.1667, 0.167], ["Ga", 0.8333, 0.5, 0.167], ["Ga", 0.0, 0.8333, 0.167], ["Ga", 1.0, 0.3333, 0.167], ["N", 0.0, 0.5, 0.1807], ["N", 0.1667, 0.8333, 0.1807], ["N", 0.0, 0.0, 0.1807], ["N", 0.1667, 0.3333, 0.1807], ["N", 0.3333, 0.6667, 0.1807], ["N", 0.3333, 0.1667, 0.1807], ["N", 0.5, 0.5, 0.1807], ["N", 0.6667, 0.8333, 0.1807], ["N", 0.5, 0.0, 0.1807], ["N", 0.6667, 0.3333, 0.1807], ["N", 0.8333, 0.6667, 0.1807], ["N", 0.8333, 0.1667, 0.1807], ["Ga", 0.0, 0.5, 0.2226], ["Ga", 0.1667, 0.8333, 0.2226], ["Ga", 0.0, 0.0, 0.2226], ["Ga", 0.1667, 0.3333, 0.2226], ["Ga", 0.3333, 0.6667, 0.2226], ["Ga", 0.3333, 0.1667, 0.2226], ["Ga", 0.5, 0.5, 0.2226], ["Ga", 0.6667, 0.8333, 0.2226], ["Ga", 0.5, 0.0, 0.2226], ["Ga", 0.6667, 0.3333, 0.2226], ["Ga", 0.8333, 0.6667, 0.2226], ["Ga", 0.8333, 0.1667, 0.2226], ["N", 0.1667, 0.6667, 0.2363], ["N", 0.3333, 1.0, 0.2363], ["N", 0.1667, 0.1667, 0.2363], ["N", 0.3333, 0.5, 0.2363], ["N", 0.5, 0.8333, 0.2363], ["N", 0.5, 0.3333, 0.2363], ["N", 0.6667, 0.6667, 0.2363], ["N", 0.8333, 1.0, 0.2363], ["N", 0.6667, 0.1667, 0.2363], ["N", 0.8333, 0.5, 0.2363], ["N", 0.0, 0.8333, 0.2363], ["N", 1.0, 0.3333, 0.2363], ["H", 0.3333, 1.0, 0.2582], ["H", 0.1667, 0.1667, 0.2582], ["H", 0.3333, 0.5, 0.2582], ["H", 0.5, 0.8333, 0.2582], ["H", 0.6667, 0.6667, 0.2582], ["H", 0.6667, 0.1667, 0.2582], ["H", 0.8333, 0.5, 0.2582], ["H", 0.0, 0.8333, 0.2582], ["H", 1.0, 0.3333, 0.2582], ["O", 0.8403, 0.4085, 0.6979], ["La", 0.6118, 0.0065, 0.7475], ["La", 0.4741, 0.8318, 0.9279], ["O", 0.6108, 0.3178, 0.8461], ["La", 0.8431, 0.0775, 0.8034], ["O", 0.1832, 0.3719, 0.6417], ["O", 0.0987, 0.5282, 0.8414], ["O", 0.5283, 0.5569, 0.7775], ["O", 0.329, 0.9491, 0.8439], ["La", 0.7808, 0.5299, 0.9334], ["O", 0.0061, 0.8757, 0.6883], ["O", 0.195, 0.3482, 0.9569], ["O", 0.015, 0.9383, 0.7587], ["O", 0.3555, 0.4982, 0.8391], ["La", 0.1016, 0.3178, 0.8491], ["La", 0.129, 0.8222, 0.9426], ["O", 0.8727, 0.5101, 0.7994], ["La", 0.8972, 0.4209, 0.7534], ["O", 0.8619, 0.1876, 0.7582], ["O", 0.3482, 0.7171, 0.8071], ["O", 0.8083, 0.1745, 0.6426], ["La", 0.0358, 0.1311, 0.7362], ["O", 0.6558, 0.5936, 0.8994], ["La", 0.9326, 0.7581, 0.7936], ["Mg", 0.9127, 0.8102, 0.7251], ["O", 0.6256, 0.8214, 0.9613], ["O", 0.0752, 0.0118, 0.9622], ["O", 0.4444, 0.7796, 0.7302], ["O", 0.5903, 0.0213, 0.8035], ["La", 0.3306, 0.687, 0.8606], ["O", 0.3375, 0.1494, 0.6438], ["La", 0.5802, 0.0817, 0.8502], ["O", 0.2369, 0.1285, 0.7034], ["O", 0.081, 0.3175, 0.8985], ["O", 0.958, 0.6629, 0.7396], ["Mg", 0.6912, 0.4417, 0.7131], ["La", 0.3362, 0.3519, 0.6784], ["O", 0.9588, 0.7818, 0.9119], ["O", 0.3697, 0.2446, 0.7916], ["O", 0.1331, 0.5366, 0.7666], ["O", 0.6656, 0.3109, 0.9592], ["La", 0.4829, 0.1671, 0.928], ["La", 0.1671, 0.1754, 0.9156], ["O", 0.3065, 0.6864, 0.9614], ["La", 0.8454, 0.8948, 0.9419], ["O", 0.6486, 0.3527, 0.7516], ["La", 0.8477, 0.965, 0.6702], ["La", 0.4855, 0.4243, 0.8648], ["O", 0.0032, 0.1838, 0.691], ["O", 0.6946, 0.8678, 0.7737], ["O", 0.0031, 0.5356, 0.6389], ["Mg", 0.1363, 0.6242, 0.8042], ["La", 0.9909, 0.357, 0.6692], ["O", 0.0321, 0.016, 0.6393], ["La", 0.1509, 0.5082, 0.9292], ["La", 0.5719, 0.1766, 0.6657], ["O", 0.4107, 0.3254, 0.9118], ["La", 0.8747, 0.4879, 0.8527], ["O", 0.6357, 0.8022, 0.6429], ["La", 0.3904, 0.1873, 0.7401], ["La", 0.195, 0.0745, 0.8191], ["O", 0.0018, 0.5501, 0.9596], ["La", 0.4236, 0.79, 0.679], ["Mg", 0.1658, 0.0251, 0.6684], ["O", 0.2731, 0.3399, 0.738], ["O", 0.2251, 0.1968, 0.8604], ["Mg", 0.6358, 0.6282, 0.6627], ["O", 0.2498, 0.011, 0.9112], ["O", 0.5096, 0.4638, 0.6401], ["O", 0.4563, 0.9572, 0.6402], ["O", 0.228, 0.7465, 0.9031], ["O", 0.5674, 0.8438, 0.8576], ["La", 0.214, 0.7619, 0.742], ["O", 0.7874, 0.9021, 0.7169], ["O", 0.0958, 0.2241, 0.8023], ["Mg", 0.1804, 0.866, 0.8765], ["O", 0.5643, 0.5113, 0.9614], ["O", 0.5513, 0.0321, 0.6984], ["O", 0.0019, 0.748, 0.8527], ["O", 0.8484, 0.1325, 0.9563], ["Mg", 0.3691, 0.9067, 0.8012], ["La", 0.8343, 0.799, 0.8689], ["O", 0.8632, 0.4193, 0.9012], ["O", 0.3894, 0.9858, 0.7596], ["O", 0.5185, 0.3109, 0.6956], ["O", 0.6904, 0.6137, 0.8325], ["O", 0.7362, 0.6294, 0.7017], ["O", 0.8753, 0.7192, 0.9652], ["O", 0.816, 0.6746, 0.6416], ["O", 0.1552, 0.8066, 0.7935], ["O", 0.8436, 0.2139, 0.8489], ["O", 0.4303, 0.9862, 0.9611], ["La", 0.2796, 0.4337, 0.7807], ["O", 0.195, 0.7107, 0.6918], ["La", 0.9593, 0.6542, 0.678], ["La", 0.61, 0.4118, 0.7979], ["La", 0.8344, 0.1929, 0.9078], ["O", 0.3833, 0.6032, 0.9074], ["O", 0.4694, 0.6024, 0.6875], ["Mg", 0.4825, 0.5191, 0.9263], ["La", 0.5722, 0.7396, 0.8122], ["La", 0.587, 0.6806, 0.7326], ["O", 0.8968, 0.0111, 0.9001], ["O", 0.5851, 0.0636, 0.9032], ["O", 0.9201, 0.9338, 0.8242]]}, "definitions": "The barrier for holes is the channel's valence edge less the insulator's, and that for electrons is the insulator's conduction edge less the channel's. By our own rule, the glass's valence edge passes over one filled level for every 20 anions, which in oxides usually puts it 0.2 to 0.7 eV under the highest, and with nitrogen can put it further. Its conduction edge passes over up to as many empty levels that are spread over fewer than ten atoms.", "run_times": ["r²SCAN and HSE06 on the channel's crystal (4 atoms): 11 s on 16 vCPUs (Intel Xeon).", "melt, quench and vibrations of the glass with PET-MAD, 6 runs (96 atoms): 672 to 782 s each on 4 vCPUs (Intel Xeon).", "r²SCAN relaxation of the glass in the DFT code, 6 runs (96 atoms): 94 to 1,003 s each on 16 vCPUs (AMD EPYC).", "levels of the glass in the DFT code, once with HSE06 and twice with dielectric-dependent PBE0, 6 runs (96 atoms): 298 to 543 s each on 16 vCPUs (AMD EPYC, Intel Xeon).", "melt and quench of the insulator on the channel with PET-MAD, 10 runs (273 atoms): 1,064 to 3,438 s each on 16 vCPUs (AMD EPYC).", "r²SCAN relaxation of the stack in the DFT code, 10 runs (363 atoms): 436 to 802 s each on 16 vCPUs (AMD EPYC, Intel Xeon)."]}